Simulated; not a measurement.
{"subject": "Diffusion of Na along the coincidence interface of Ir(111) with Ti-terminated TiN(111)", "series": ["Solutes and the host's own atoms diffusing along the coincidence interface of Ir(111) with Ti-terminated TiN(111), in which the moving element changes", "Diffusion of Na along interfaces of Ir (fcc), in which the liner or cap changes"], "method": "Plane-wave PAW r²SCAN, at a cutoff of 570 eV, with no spin–orbit coupling, zero-point energy, tunnelling or entropy. The periodic cell has 187 sites and one defect, 10.9 Å from its images. Its size is fixed, as are the atoms at its second interface, 13.4 Å away through the Ir and 9.4 Å on the other side. The perfect crystal's cell has 108 sites, and meshes that are about as dense. A learned potential proposed the defect's forms and the hops between them, some of several atoms at once, from 4.5 Å into the Ir, where heights are negative, to 1.0 Å beyond the interface. The guest wasn't tried on the sites of the TiN or inside that, where it may lie lower. An optimiser of ours then relaxed on r²SCAN's forces the forms that might be lowest, and the forms and saddles of the lowest routes, aiming at 0.03 eV/Å, on 4 k-points and with a Gaussian smearing of 0.25 eV. Those runs had no spin. It passed by those of the host's hops that the potential, corrected by the case's DFT results, put about 0.3 eV or more under their route's top. Hops in which atoms pass from site to site in a ring round the cell were left out. Each relaxed hop was traced from end to end, in steps that move no atom by more than about 1 Å, so a short one may have no points but its ends and its top. No frequencies were calculated. Each energy is a single point on 25 k-points, with a search for lower electronic states, extrapolated from a smearing of 0.15 eV. There the program solves a few k-points and interpolates to the rest, and the search's trials take a coarser mesh. The other methods are such single points on r²SCAN's deciding structures, on 25 k-points, scaled to their own volume of Ir: PBEsol (480 eV, lengths × 0.9959) and RPBE (480 eV, lengths × 1.011). Lengths, charges and moments are r²SCAN's. A route is a chain of hops that carries Na on without end, at least partly along the named direction, and its migration barrier is its highest point over that defect's lowest form. A guest and its vacancy or extra atom travel together, within about half the cell's width, so routes on which they part are left out. Each activation energy counts from the lowest state in its own cell, so where the interface binds the mover it can have a higher one than the crystal and still carry more. An activation energy adds the cost of forming that defect from the lowest state of Na in the same cell, with the host's atoms taken from or given to the perfect crystal.", "known_errors": "In random cases without a gap, a second search, twice as hard and on another potential, changed the easiest direction's value by 0.03 eV on average (2% of the mean value), and by over 0.1 eV in 4 of 32, and the other direction's by 0.02 eV on average (1% of the mean value), and by over 0.1 eV in 3 of 32. In tests, mostly of metals' grain boundaries, a new search in a cell of about twice the area changed the easiest direction's value by 0.15 eV on average (8% of the mean value), and by over 0.1 eV in 7 of 12, and the other direction's by 0.13 eV on average (6% of the mean value), and by over 0.1 eV in 3 of 11. One ordered boundary or interface at 0 K isn't a real one, which is more disordered and has many routes.", "lab_check": "This sort missed its lab check, of activation energies along wires' interfaces. Differences between liners or caps were off by 0.39 eV, or 128% of their measured size. Real liners and caps are often amorphous, and ours are crystals.", "clean_interface": {"method": "r²SCAN", "surface_cells_of_wire_and_partner": [16, 13], "angle_between_their_shortest_lattice_vectors_deg": 13.9, "wire_strain_percent": 0, "partner_principal_strains_percent": [0.8, 0.8], "wire_thickness_A": 13.4, "partner_thickness_A": 9.4, "wire_atoms_in_a_full_layer": 16, "wire_atoms_added_at_the_interface": 0, "wires_outer_layers": [{"atoms": 16, "spacing_from_the_partners_first_layer_A": 2.2}], "pairs_across_the_interface": {"Ir-N": {"shortest_A": 3.36}, "Ir-Ti": {"shortest_A": 2.41, "within_3.61_A": {"pairs_per_nm2": 46.9, "mean_A": 2.88}}}, "work_of_separation_J_m2": 5.85, "work_of_parting_one_layer_within_the_wire_J_m2": 3.65, "found_by": "learned potentials' searches over translations and the number of the wire's atoms, with the lowest forms relaxed in r²SCAN. The orientation and termination were chosen, and the interface was kept sharp."}, "doubts": ["Some of these results are doubtful; see the notes after them."], "in_the_perfect_crystal": [{"defect": "Na on a site", "searched": {"PET-MAD": {"starts": 5, "forms": 1}, "r²SCAN": {"forms": 1}}, "forms": [{"form": "A", "Na": {"neighbours_A": {"Ir": [2.74, 2.74, 2.74, 2.74, 2.74, 2.74, 2.74, 2.74, 2.74, 2.74, 2.74, 2.74]}, "next_atom_beyond_those_A": 3.82, "Voronoi_volume_A3": 14.6, "from_the_nearest_Ir_site_A": 0.0, "Bader_charge_e": 0.76}, "over_the_lowest_form_eV": {"r²SCAN": 0.0}}], "lowest_form_over_the_lowest_state_of_Na_here_eV": {"r²SCAN": 0.0, "PBEsol": 0.0, "RPBE": 0.0}}, {"defect": "Na in place of Ir, with one Ir vacancy", "searched": {"PET-MAD": {"starts": 20, "forms": 4, "paths": 8}, "r²SCAN": {"forms": 3, "paths": 2}}, "forms": [{"form": "A", "Na": {"neighbours_A": {"Ir": [2.73, 2.73, 2.73, 2.73, 2.75, 2.75, 2.76, 2.76, 2.76, 2.76, 2.79, 2.8]}, "next_atom_beyond_those_A": 3.78, "Voronoi_volume_A3": 14.8, "from_the_nearest_Ir_site_A": 0.04, "Bader_charge_e": 0.76}, "emptiest_Ir_site_before_it_was_emptied": {"neighbours_A": {"Ir": [2.72, 2.72, 2.72, 2.72, 2.72, 2.72, 2.72, 2.72, 2.72, 2.72, 2.72, 2.72]}, "next_atom_beyond_those_A": 3.84, "Voronoi_volume_A3": 14.2}, "nearest_atom_to_that_site_now_A": 2.61, "Na_to_that_A": 5.4, "over_the_lowest_form_eV": {"r²SCAN": 0.0}}, {"form": "B", "Na": {"neighbours_A": {"Ir": [2.68, 2.68, 2.68, 2.68, 2.74, 2.74, 2.85, 2.85, 2.85, 2.85, 2.94]}, "next_atom_beyond_those_A": 3.61, "Voronoi_volume_A3": 16.5, "from_the_nearest_Ir_site_A": 0.24, "Bader_charge_e": 0.77}, "emptiest_Ir_site_before_it_was_emptied": {"neighbours_A": {"Ir": [2.72, 2.72, 2.72, 2.72, 2.72, 2.72, 2.72, 2.72, 2.72, 2.72, 2.72, 2.72]}, "next_atom_beyond_those_A": 3.84, "Voronoi_volume_A3": 14.2}, "nearest_atom_to_that_site_now_A": 2.48, "Na_to_that_A": 2.48, "over_the_lowest_form_eV": {"r²SCAN": 0.05}}, {"form": "C", "Na": {"neighbours_A": {"Ir": [2.74, 2.74, 2.74, 2.74, 2.75, 2.75, 2.75, 2.75, 2.75, 2.75, 2.76, 2.76]}, "next_atom_beyond_those_A": 3.81, "Voronoi_volume_A3": 14.6, "from_the_nearest_Ir_site_A": 0.01, "Bader_charge_e": 0.76}, "emptiest_Ir_site_before_it_was_emptied": {"neighbours_A": {"Ir": [2.72, 2.72, 2.72, 2.72, 2.72, 2.72, 2.72, 2.72, 2.72, 2.72, 2.72, 2.72]}, "next_atom_beyond_those_A": 3.84, "Voronoi_volume_A3": 14.2}, "nearest_atom_to_that_site_now_A": 2.65, "Na_to_that_A": 4.7, "over_the_lowest_form_eV": {"r²SCAN": 0.11}}], "lowest_form_over_the_lowest_state_of_Na_here_eV": {"r²SCAN": 1.6, "PBEsol": 1.83, "RPBE": 1.48}, "main_hops": [{"hop": 1, "between_forms": ["B", "B"], "atoms_that_move_A": [["Na", 2.24]], "Na_at_the_top": {"neighbours_A": {"Ir": [2.51, 2.51, 2.51, 2.51]}, "next_atom_beyond_those_A": 3.0, "Voronoi_volume_A3": 18.2, "Bader_charge_e": 0.77}, "top_over_its_two_ends_eV": {"r²SCAN": [0.61, 0.61]}, "top_over_the_lowest_form_eV": {"r²SCAN": 0.66}}, {"hop": 2, "between_forms": ["B", "C"], "atoms_that_move_A": [["Ir", 2.62]], "Ir_at_the_top": {"neighbours_A": {"Ir": [2.46, 2.48, 2.5, 2.52]}, "next_atom_beyond_those_A": 2.82, "Voronoi_volume_A3": 17.7, "Bader_charge_e": 0.05}, "top_over_its_two_ends_eV": {"r²SCAN": [2.48, 2.41]}, "top_over_the_lowest_form_eV": {"r²SCAN": 2.53}}], "lowest_route_in_any_direction": {"hops_in_a_repeat": 7, "repeat_A": 2.72, "highest_hop": 2, "migration_barrier_eV": {"r²SCAN": 2.53, "PBEsol": 2.63, "RPBE": 2.33}}}, {"defect": "Na as an interstitial, or on a site beside an interstitial Ir atom", "not_calculated": "The learned potential put this defect's forms, and any routes that it found, over 1 eV above another's."}], "at_the_interface": [{"defect": "Na on a site", "searched": {"PET-MAD": {"starts": 28, "forms": 12}, "r²SCAN": {"forms": 6}}, "forms": [{"form": "A", "Na": {"height_A": -3.25, "neighbours_A": {"Ir": [2.71, 2.73, 2.74, 2.75, 2.75, 2.77, 2.78, 2.79, 2.79, 2.8, 2.81, 2.82]}, "next_atom_beyond_those_A": 3.72, "Voronoi_volume_A3": 15.0, "from_the_nearest_Ir_site_A": 0.11, "Bader_charge_e": 0.76}, "over_the_lowest_form_eV": {"r²SCAN": 0.0}}, {"form": "B", "Na": {"height_A": -3.24, "neighbours_A": {"Ir": [2.73, 2.73, 2.75, 2.76, 2.76, 2.77, 2.78, 2.79, 2.81, 2.81, 2.82, 2.84]}, "next_atom_beyond_those_A": 3.68, "Voronoi_volume_A3": 15.2, "from_the_nearest_Ir_site_A": 0.11, "Bader_charge_e": 0.76}, "over_the_lowest_form_eV": {"r²SCAN": 0.03}}, {"form": "C", "Na": {"height_A": -3.24, "neighbours_A": {"Ir": [2.74, 2.75, 2.76, 2.76, 2.77, 2.77, 2.8, 2.8, 2.82, 2.82, 2.83, 2.84]}, "next_atom_beyond_those_A": 3.74, "Voronoi_volume_A3": 15.3, "from_the_nearest_Ir_site_A": 0.11, "Bader_charge_e": 0.76}, "over_the_lowest_form_eV": {"r²SCAN": 0.04}}], "lowest_form_over_the_lowest_state_of_Na_here_eV": {"r²SCAN": 0.0, "PBEsol": 0.0, "RPBE": 0.0}}, {"defect": "Na in place of Ir, with one Ir vacancy", "searched": {"PET-MAD": {"starts": 292, "forms": 271, "paths": 660}, "r²SCAN": {"forms": 32, "paths": 14, "further_tops_looked_at": 16}}, "forms": [{"form": "A", "Na": {"height_A": -3.03, "neighbours_A": {"Ir": [2.67, 2.7, 2.7, 2.74, 2.78, 2.79, 2.85, 2.89, 2.94, 2.96, 3.02]}, "next_atom_beyond_those_A": 3.54, "Voronoi_volume_A3": 17.1, "from_the_nearest_Ir_site_A": 0.4, "Bader_charge_e": 0.77}, "emptiest_Ir_site_before_it_was_emptied": {"height_A": -1.22, "neighbours_A": {"Ti": [2.41], "Ir": [2.67, 2.67, 2.67, 2.69, 2.69, 2.7, 2.72, 2.73, 2.74]}, "next_atom_beyond_those_A": 3.47, "Voronoi_volume_A3": 14.5}, "nearest_atom_to_that_site_now_A": 2.14, "Na_to_that_A": 2.28, "over_the_lowest_form_eV": {"r²SCAN": 0.0}}, {"form": "B", "Na": {"height_A": -3.33, "neighbours_A": {"Ir": [2.59, 2.71, 2.74, 2.75, 2.77, 2.8, 2.8, 2.83, 2.85, 2.88, 2.93]}, "next_atom_beyond_those_A": 3.51, "Voronoi_volume_A3": 16.5, "from_the_nearest_Ir_site_A": 0.18, "Bader_charge_e": 0.77}, "emptiest_Ir_site_before_it_was_emptied": {"height_A": -3.42, "neighbours_A": {"Ir": [2.68, 2.68, 2.68, 2.69, 2.69, 2.69, 2.72, 2.72, 2.72, 2.74, 2.74, 2.74]}, "next_atom_beyond_those_A": 3.82, "Voronoi_volume_A3": 14.0}, "nearest_atom_to_that_site_now_A": 2.5, "Na_to_that_A": 2.57, "over_the_lowest_form_eV": {"r²SCAN": 0.03}}, {"form": "C", "Na": {"height_A": -3.33, "neighbours_A": {"Ir": [2.68, 2.7, 2.7, 2.73, 2.73, 2.74, 2.86, 2.87, 2.88, 2.9, 2.95]}, "next_atom_beyond_those_A": 3.41, "Voronoi_volume_A3": 16.7, "from_the_nearest_Ir_site_A": 0.26, "Bader_charge_e": 0.77}, "emptiest_Ir_site_before_it_was_emptied": {"height_A": -3.42, "neighbours_A": {"Ir": [2.68, 2.68, 2.68, 2.69, 2.69, 2.69, 2.72, 2.72, 2.72, 2.74, 2.74, 2.74]}, "next_atom_beyond_those_A": 3.82, "Voronoi_volume_A3": 14.0}, "nearest_atom_to_that_site_now_A": 2.47, "Na_to_that_A": 2.47, "over_the_lowest_form_eV": {"r²SCAN": 0.04}}, {"form": "D", "Na": {"height_A": -3.27, "neighbours_A": {"Ir": [2.65, 2.73, 2.73, 2.73, 2.8, 2.81, 2.84, 2.86, 2.9, 2.92, 2.98]}, "next_atom_beyond_those_A": 3.35, "Voronoi_volume_A3": 17.0, "from_the_nearest_Ir_site_A": 0.31, "Bader_charge_e": 0.77}, "emptiest_Ir_site_before_it_was_emptied": {"height_A": -3.38, "neighbours_A": {"Ir": [2.69, 2.7, 2.7, 2.71, 2.71, 2.72, 2.72, 2.72, 2.74, 2.75, 2.75, 2.76]}, "next_atom_beyond_those_A": 3.77, "Voronoi_volume_A3": 14.3}, "nearest_atom_to_that_site_now_A": 2.41, "Na_to_that_A": 2.41, "over_the_lowest_form_eV": {"r²SCAN": 0.05}}, {"form": "E", "Na": {"height_A": -3.25, "neighbours_A": {"Ir": [2.69, 2.71, 2.71, 2.72, 2.8, 2.81, 2.83, 2.87, 2.9, 2.97, 3.05]}, "next_atom_beyond_those_A": 3.51, "Voronoi_volume_A3": 17.4, "from_the_nearest_Ir_site_A": 0.34, "Bader_charge_e": 0.77}, "emptiest_Ir_site_before_it_was_emptied": {"height_A": -3.35, "neighbours_A": {"Ir": [2.69, 2.7, 2.7, 2.71, 2.71, 2.72, 2.73, 2.73, 2.74, 2.76, 2.79, 2.81]}, "next_atom_beyond_those_A": 3.8, "Voronoi_volume_A3": 14.4}, "nearest_atom_to_that_site_now_A": 2.37, "Na_to_that_A": 2.37, "over_the_lowest_form_eV": {"r²SCAN": 0.28}}, {"form": "F", "Na": {"height_A": -3.45, "neighbours_A": {"Ir": [2.62, 2.64, 2.68, 2.68, 2.72, 2.73, 2.76, 2.79, 2.87, 2.89, 2.96]}, "next_atom_beyond_those_A": 3.56, "Voronoi_volume_A3": 16.1, "from_the_nearest_Ir_site_A": 0.25, "Bader_charge_e": 0.76}, "emptiest_Ir_site_before_it_was_emptied": {"height_A": -3.39, "neighbours_A": {"Ir": [2.67, 2.68, 2.69, 2.7, 2.71, 2.71, 2.72, 2.74, 2.74, 2.74, 2.78, 2.8]}, "next_atom_beyond_those_A": 3.8, "Voronoi_volume_A3": 14.3}, "nearest_atom_to_that_site_now_A": 2.49, "Na_to_that_A": 2.49, "over_the_lowest_form_eV": {"r²SCAN": 0.35}}, {"form": "G", "Na": {"height_A": -3.26, "neighbours_A": {"Ir": [2.7, 2.73, 2.75, 2.75, 2.75, 2.77, 2.77, 2.78, 2.78, 2.8, 2.8, 2.82]}, "next_atom_beyond_those_A": 3.78, "Voronoi_volume_A3": 15.0, "from_the_nearest_Ir_site_A": 0.11, "Bader_charge_e": 0.76}, "emptiest_Ir_site_before_it_was_emptied": {"height_A": -1.09, "neighbours_A": {"Ti": [2.52, 2.83], "Ir": [2.65, 2.7, 2.71, 2.73, 2.75, 2.76, 2.76, 2.79, 2.82]}, "next_atom_beyond_those_A": 3.17, "Voronoi_volume_A3": 14.7}, "nearest_atom_to_that_site_now_A": 2.42, "Na_to_that_A": 3.82, "over_the_lowest_form_eV": {"r²SCAN": 0.97}}], "lowest_form_over_the_lowest_state_of_Na_here_eV": {"r²SCAN": 1.22, "PBEsol": 1.33, "RPBE": 1.08}, "main_hops": [{"hop": 1, "between_forms": ["F", "B"], "atoms_that_move_A": [["Na", 2.32]], "Na_at_the_top": {"height_A": -3.36, "neighbours_A": {"Ir": [2.49, 2.51, 2.53, 2.58, 2.83, 2.96, 3.02]}, "next_atom_beyond_those_A": 3.16, "Voronoi_volume_A3": 18.2, "Bader_charge_e": 0.77}, "top_over_its_two_ends_eV": {"r²SCAN": [0.41, 0.73]}, "top_over_the_lowest_form_eV": {"r²SCAN": 0.76}}, {"hop": 2, "between_forms": ["one that isn't listed", "one that isn't listed"], "atoms_that_move_A": [["Ir", 2.55]], "Ir_at_the_top": {"height_A": -2.21, "neighbours_A": {"Ir": [2.51, 2.52, 2.54, 2.57, 2.8, 2.99, 2.99, 3.09]}, "next_atom_beyond_those_A": 3.21, "Voronoi_volume_A3": 18.1, "Bader_charge_e": -0.08}, "top_over_the_lowest_form_eV": {"r²SCAN": 2.42}}, {"hop": 3, "between_forms": ["G", "E"], "atoms_that_move_A": [["Ir", 2.74]], "Ir_at_the_top": {"height_A": -2.32, "neighbours_A": {"Ir": [2.54, 2.54, 2.55, 2.55, 2.73, 2.76], "Na": [2.84]}, "next_atom_beyond_those_A": 3.14, "Voronoi_volume_A3": 17.6, "Bader_charge_e": -0.1}, "top_over_its_two_ends_eV": {"r²SCAN": [1.46, 2.15]}, "top_over_the_lowest_form_eV": {"r²SCAN": 2.43}}], "lowest_route_along_[-101]": {"hops_in_a_repeat": 37, "repeat_A": {"[-101]": 10.88, "[1-21]": 0.0}, "highest_hop": 3, "migration_barrier_eV": {"r²SCAN": 2.43, "PBEsol": 2.57, "RPBE": 2.28}}, "lowest_route_along_[1-21]": {"hops_in_a_repeat": 37, "repeat_A": {"[-101]": 5.44, "[1-21]": 9.42}, "highest_hop": 3, "migration_barrier_eV": {"r²SCAN": 2.43, "PBEsol": 2.57, "RPBE": 2.28}}}, {"defect": "Na as an interstitial, or on a site beside an interstitial Ir atom", "not_calculated": "The learned potential put this defect's forms, and any routes that it found, over 1 eV above another's."}], "result": {"in the perfect crystal": {"carried_in_r²SCAN_by": "Na in place of Ir, with one Ir vacancy", "activation_energy_eV": {"r²SCAN": 4.12, "PBEsol": 4.46, "RPBE": 3.81}}, "along [-101]": {"carried_in_r²SCAN_by": "Na in place of Ir, with one Ir vacancy", "activation_energy_eV": {"r²SCAN": 3.65, "PBEsol": 3.9, "RPBE": 3.35}}, "along [1-21]": {"carried_in_r²SCAN_by": "Na in place of Ir, with one Ir vacancy", "activation_energy_eV": {"r²SCAN": 3.65, "PBEsol": 3.9, "RPBE": 3.35}}, "segregation_energy_eV_negative_if_bound": {"r²SCAN": -0.29, "PBEsol": -0.27, "RPBE": -0.29}, "easiest_top_over_the_lowest_state_in_the_perfect_crystal_eV": {"r²SCAN": 3.35, "PBEsol": 3.64, "RPBE": 3.07}, "easiest_direction_less_the_perfect_crystal_eV": {"r²SCAN": -0.47, "PBEsol": -0.56, "RPBE": -0.46}, "agreement": "The methods agree on the sign. In r²SCAN, PBEsol and RPBE the activation energy is lower along the interface. They span 0.10 eV, or 18% of the largest.", "with_the_segregation_energy_counted": {"about": "That difference plus the segregation energy is the change in the activation energy of the flux of Na, while it's dilute and in equilibrium with the perfect crystal. A strongly bound one soon fills its sites, and then gains less.", "easiest_direction_less_the_perfect_crystal_eV": {"r²SCAN": -0.77, "PBEsol": -0.82, "RPBE": -0.74}, "agreement": "The methods agree on the sign. In r²SCAN, PBEsol and RPBE that flux has a lower activation energy along the interface. They span 0.08 eV, or 10% of the largest."}, "log10_rates": {"about": "The common logarithm of (kT/h) exp(−E/kT), per second, with that activation energy as E. The prefactor is assumed, and entropies and correlation are left out, so it may be off by a few powers of ten.", "at_100_C": {"easiest direction": {"r²SCAN": -36.4, "PBEsol": -39.8, "RPBE": -32.4, "spread": 7.4}, "perfect crystal": {"r²SCAN": -42.8, "PBEsol": -47.3, "RPBE": -38.6, "spread": 8.7}}, "at_400_C": {"easiest direction": {"r²SCAN": -14.2, "PBEsol": -16.1, "RPBE": -11.9, "spread": 4.2}, "perfect crystal": {"r²SCAN": -17.7, "PBEsol": -20.2, "RPBE": -15.4, "spread": 4.8}}}}, "structures": {"of": "Na in place of Ir, with one Ir vacancy, at the interface, relaxed in r²SCAN", "cell_A": [[10.8748, 0.0, 0.0], [-5.4374, 9.4178, 0.0], [5.4374, -3.1393, 22.7769]], "interface_at_z_A": 11.39, "symbols": "N N N N N N N N N N N N N Ti Ti Ti Ti Ti Ti Ti Ti Ti Ti Ti Ti Ti Ir Ir Ir Ir Ir Ir Ir Ir Ir Ir Ir Ir Ir Ir Ir Ir Ti Ti Ti Ti Ti Ti Ti Ti Ti Ti Ti Ti Ti N N N N N N N N N N N N N Ti Ti Ti Ti Ti Ti Ti Ti Ti Ti Ti Ti Ti N N N N N N N N N N N N N Ti Ti Ti Ti Ti Ti Ti Ti Ti Ti Ti Ti Ti Ir Ir Ir Ir Ir Ir Ir Ir Ir Ir Ir Ir Ir Ir Ir Ir Ir Ir Ir Ir Ir Ir Ir Ir Ir Ir Ir Ir Ir Ir Ir Ir Ir Ir Ir Ir Ir Ir Ir Ir Ir Ir Ir Ir Ir Ir Ir Ir Ir Ir Ir Ir Ir Ir Ir Ir Ir Ir Ir Ir Ir Ir Ir Ir Ir Ir Ir Ir Ir Ir Ir Ir Ir Ir Ir Ir Ir Ir Na", "lowest_form_A": [[10.06, 3.41, 18.51], [12.15, 1.18, 18.54], [2.07, 4.09, 18.52], [14.24, -1.0, 18.51], [4.22, 1.89, 18.58], [4.96, 4.81, 18.58], [-0.0, 6.28, 18.48], [6.3, -0.26, 18.52], [7.12, 2.71, 18.58], [7.94, 5.58, 18.52], [8.32, -2.42, 18.51], [9.21, 0.51, 18.54], [11.26, -1.7, 18.54], [8.82, 2.23, 19.69], [10.87, -0.0, 19.68], [11.68, 2.86, 19.7], [12.95, -2.13, 19.7], [2.96, 0.66, 19.69], [3.66, 3.53, 19.69], [9.62, 5.13, 19.69], [5.07, -1.48, 19.69], [5.98, 1.4, 19.69], [6.66, 4.48, 19.69], [1.62, 5.77, 19.69], [8.0, -0.73, 19.7], [4.53, 6.53, 19.69], [-0.0, 6.28, 21.84], [4.01, -0.76, 21.88], [2.68, 1.65, 21.89], [1.41, 3.98, 21.88], [2.77, 6.32, 21.88], [6.72, -0.77, 21.88], [5.36, 1.6, 22.01], [4.14, 3.97, 22.01], [5.53, 6.27, 21.89], [9.54, -0.8, 21.83], [8.1, 1.49, 21.89], [6.81, 3.85, 22.01], [8.18, 6.21, 21.88], [12.23, -0.75, 21.83], [10.84, 1.55, 21.83], [9.53, 3.86, 21.88], [7.48, 7.18, 12.49], [9.61, 4.91, 12.5], [4.89, -1.45, 12.49], [0.9, 2.87, 12.53], [1.74, 5.84, 12.23], [7.88, -0.69, 12.48], [2.88, 0.72, 12.49], [3.8, 3.65, 12.51], [4.61, 6.54, 12.46], [10.86, -0.02, 12.51], [5.8, 1.46, 12.5], [6.68, 4.28, 12.5], [8.78, 2.11, 12.48], [-1.7, 6.69, 13.61], [0.44, 4.58, 13.58], [1.21, 7.47, 13.56], [2.54, 2.39, 13.7], [3.31, 5.33, 13.61], [9.57, -1.2, 13.63], [4.57, 0.23, 13.66], [5.43, 3.12, 13.71], [6.24, 5.99, 13.67], [12.53, -0.53, 13.65], [7.5, 0.97, 13.67], [8.35, 3.81, 13.68], [10.47, 1.67, 13.66], [7.93, 5.53, 14.85], [10.03, 3.35, 14.86], [0.0, 6.25, 14.78], [12.13, 1.18, 14.88], [2.08, 4.11, 14.83], [2.89, 6.99, 14.8], [3.32, -0.99, 14.85], [4.18, 1.91, 14.87], [5.0, 4.82, 14.86], [11.26, -1.72, 14.86], [6.25, -0.25, 14.84], [7.1, 2.65, 14.86], [9.18, 0.48, 14.86], [9.62, 5.06, 16.07], [11.72, 2.89, 16.08], [1.66, 5.79, 16.05], [2.93, 0.7, 16.1], [3.75, 3.61, 16.11], [4.57, 6.51, 16.08], [5.01, -1.47, 16.07], [5.85, 1.43, 16.11], [6.67, 4.34, 16.11], [12.95, -2.19, 16.08], [7.93, -0.73, 16.08], [8.78, 2.17, 16.1], [10.86, -0.01, 16.09], [8.36, 3.87, 17.34], [10.47, 1.69, 17.32], [0.42, 4.58, 17.32], [12.54, -0.51, 17.32], [2.5, 2.4, 17.33], [3.33, 5.3, 17.33], [9.2, 6.74, 17.32], [4.61, 0.22, 17.34], [5.43, 3.14, 17.38], [6.25, 6.04, 17.33], [6.68, -1.93, 17.31], [7.54, 0.97, 17.33], [9.6, -1.21, 17.31], [-4.07, 8.68, 1.39], [-0.02, 1.57, 1.38], [-1.4, 3.93, 1.41], [-2.71, 6.33, 1.41], [-1.33, 8.68, 1.41], [2.71, 1.58, 1.37], [1.33, 3.91, 1.4], [0.01, 6.29, 1.44], [1.41, 8.62, 1.4], [5.47, 1.58, 1.37], [4.07, 3.91, 1.37], [2.74, 6.25, 1.4], [4.1, 8.63, 1.39], [8.17, 1.57, 1.37], [6.79, 3.95, 1.37], [5.45, 6.3, 1.38], [-2.7, 7.89, 3.62], [1.37, 0.81, 3.6], [-0.0, 3.15, 3.61], [-1.37, 5.52, 3.61], [0.02, 7.87, 3.61], [4.09, 0.82, 3.6], [2.72, 3.16, 3.6], [1.37, 5.49, 3.62], [2.74, 7.85, 3.6], [6.81, 0.8, 3.6], [5.45, 3.15, 3.6], [4.11, 5.5, 3.6], [5.46, 7.86, 3.61], [9.52, 0.8, 3.6], [8.15, 3.15, 3.61], [6.81, 5.51, 3.6], [-1.34, 7.09, 5.8], [2.73, 0.04, 5.82], [1.37, 2.39, 5.85], [0.01, 4.73, 5.82], [1.39, 7.06, 5.81], [5.47, 0.03, 5.81], [4.08, 2.38, 5.84], [2.73, 4.72, 5.82], [4.1, 7.08, 5.8], [8.19, 0.03, 5.81], [6.82, 2.38, 5.83], [5.44, 4.73, 5.82], [6.81, 7.1, 5.82], [10.9, 0.03, 5.82], [9.55, 2.39, 5.84], [8.16, 4.74, 5.82], [-0.0, 6.37, 7.97], [4.13, -0.73, 8.02], [2.77, 1.57, 8.04], [2.77, 6.33, 7.98], [6.86, -0.78, 8.02], [5.47, 1.61, 8.04], [4.12, 3.93, 8.04], [5.45, 6.28, 8.05], [9.56, -0.77, 8.04], [8.18, 1.62, 8.05], [6.79, 3.96, 8.04], [8.17, 6.34, 8.01], [12.27, -0.73, 8.05], [10.86, 1.58, 8.05], [9.47, 3.98, 8.04], [0.13, 7.82, 10.19], [4.18, 0.77, 10.32], [2.7, 3.08, 10.44], [3.99, 5.44, 10.26], [2.77, 7.77, 10.26], [6.88, 0.78, 10.31], [5.44, 3.16, 10.36], [6.82, 5.57, 10.32], [5.48, 7.87, 10.35], [9.52, 0.74, 10.35], [8.13, 3.25, 10.32], [-1.29, 5.57, 10.18], [-2.64, 7.92, 10.3], [1.33, 0.84, 10.32], [-0.15, 3.08, 10.43], [1.35, 4.07, 8.36]], "top_of_the_easiest_route_A": [[10.06, 3.41, 18.51], [12.15, 1.18, 18.54], [2.07, 4.09, 18.52], [14.24, -1.0, 18.51], [4.22, 1.89, 18.58], [4.96, 4.81, 18.58], [-0.0, 6.28, 18.48], [6.3, -0.26, 18.52], [7.12, 2.71, 18.58], [7.94, 5.58, 18.52], [8.32, -2.42, 18.51], [9.21, 0.51, 18.54], [11.26, -1.7, 18.54], [8.82, 2.23, 19.69], [10.87, -0.0, 19.68], [11.68, 2.86, 19.7], [12.95, -2.13, 19.7], [2.96, 0.66, 19.69], [3.66, 3.53, 19.69], [9.62, 5.13, 19.69], [5.07, -1.48, 19.69], [5.98, 1.4, 19.69], [6.66, 4.48, 19.69], [1.62, 5.77, 19.69], [8.0, -0.73, 19.7], [4.53, 6.53, 19.69], [-0.0, 6.28, 21.84], [4.01, -0.76, 21.88], [2.68, 1.65, 21.89], [1.41, 3.98, 21.88], [2.77, 6.32, 21.88], [6.72, -0.77, 21.88], [5.36, 1.6, 22.01], [4.14, 3.97, 22.01], [5.53, 6.27, 21.89], [9.54, -0.8, 21.83], [8.1, 1.49, 21.89], [6.81, 3.85, 22.01], [8.18, 6.21, 21.88], [12.23, -0.75, 21.83], [10.84, 1.55, 21.83], [9.53, 3.86, 21.88], [7.48, 7.23, 12.5], [9.68, 5.03, 12.48], [4.92, -1.35, 12.49], [0.91, 2.95, 12.42], [1.76, 5.91, 12.5], [7.96, -0.66, 12.55], [2.88, 0.76, 12.46], [3.81, 3.67, 12.52], [4.61, 6.57, 12.51], [10.88, 0.03, 12.54], [5.81, 1.5, 12.53], [6.64, 4.35, 12.5], [8.82, 2.16, 12.36], [-1.68, 6.75, 13.61], [0.47, 4.62, 13.62], [1.22, 7.55, 13.63], [2.53, 2.43, 13.66], [3.35, 5.34, 13.69], [9.62, -1.17, 13.68], [4.58, 0.28, 13.69], [5.42, 3.16, 13.72], [6.24, 6.03, 13.68], [12.55, -0.49, 13.66], [7.52, 1.02, 13.68], [8.36, 3.87, 13.55], [10.46, 1.73, 13.61], [7.95, 5.55, 14.83], [10.03, 3.39, 14.81], [-0.0, 6.3, 14.81], [12.14, 1.23, 14.86], [2.08, 4.12, 14.84], [2.92, 7.03, 14.88], [3.33, -0.96, 14.86], [4.18, 1.94, 14.87], [5.0, 4.84, 14.88], [11.27, -1.68, 14.88], [6.27, -0.21, 14.87], [7.12, 2.69, 14.84], [9.2, 0.52, 14.87], [9.62, 5.08, 16.07], [11.71, 2.91, 16.08], [1.66, 5.81, 16.08], [2.92, 0.72, 16.1], [3.76, 3.63, 16.11], [4.58, 6.53, 16.11], [5.01, -1.44, 16.08], [5.86, 1.47, 16.11], [6.69, 4.36, 16.11], [12.96, -2.18, 16.09], [7.94, -0.7, 16.09], [8.79, 2.21, 16.08], [10.88, 0.02, 16.09], [8.36, 3.88, 17.33], [10.47, 1.71, 17.31], [0.42, 4.59, 17.32], [12.54, -0.49, 17.32], [2.51, 2.4, 17.33], [3.33, 5.31, 17.34], [9.2, 6.76, 17.32], [4.61, 0.24, 17.34], [5.44, 3.14, 17.38], [6.26, 6.05, 17.33], [6.68, -1.92, 17.33], [7.54, 0.99, 17.33], [9.6, -1.19, 17.32], [-4.08, 8.64, 1.38], [-0.02, 1.54, 1.38], [-1.41, 3.9, 1.4], [-2.72, 6.31, 1.4], [-1.34, 8.65, 1.4], [2.7, 1.55, 1.37], [1.32, 3.87, 1.42], [0.0, 6.27, 1.44], [1.4, 8.6, 1.4], [5.46, 1.55, 1.37], [4.07, 3.88, 1.38], [2.74, 6.24, 1.41], [4.1, 8.6, 1.38], [8.16, 1.54, 1.36], [6.78, 3.93, 1.36], [5.44, 6.28, 1.37], [-2.72, 7.84, 3.6], [1.35, 0.76, 3.6], [-0.02, 3.1, 3.6], [-1.37, 5.47, 3.6], [0.01, 7.82, 3.6], [4.08, 0.77, 3.6], [2.71, 3.1, 3.59], [1.37, 5.45, 3.61], [2.74, 7.81, 3.61], [6.8, 0.76, 3.6], [5.43, 3.11, 3.59], [4.09, 5.45, 3.61], [5.44, 7.82, 3.6], [9.5, 0.75, 3.59], [8.14, 3.11, 3.58], [6.79, 5.48, 3.58], [-1.35, 7.04, 5.79], [2.74, -0.02, 5.83], [1.34, 2.29, 5.83], [0.01, 4.65, 5.78], [1.38, 7.02, 5.79], [5.47, -0.03, 5.81], [4.08, 2.31, 5.82], [2.72, 4.64, 5.81], [4.08, 7.02, 5.81], [8.15, -0.01, 5.85], [6.82, 2.34, 5.78], [5.44, 4.65, 5.84], [6.78, 7.05, 5.8], [10.84, -0.03, 5.84], [9.49, 2.32, 5.8], [8.14, 4.68, 5.78], [0.04, 6.22, 7.96], [4.11, -0.84, 8.0], [2.72, 1.51, 8.03], [1.38, 3.81, 8.0], [2.73, 6.15, 8.05], [6.88, -0.93, 8.02], [4.09, 3.87, 8.02], [5.43, 6.23, 8.05], [9.52, -0.88, 8.04], [8.2, 2.13, 9.07], [6.83, 3.99, 8.0], [8.14, 6.29, 7.99], [12.24, -0.78, 8.05], [10.71, 1.54, 8.08], [9.52, 3.98, 7.93], [1.23, 5.24, 10.25], [0.06, 7.7, 10.16], [4.19, 0.7, 10.34], [2.81, 2.98, 10.27], [4.08, 5.34, 10.34], [2.75, 7.64, 10.31], [6.83, 0.52, 10.5], [5.53, 3.06, 10.41], [6.85, 5.48, 10.31], [5.52, 7.74, 10.38], [9.53, 0.47, 10.47], [-1.39, 5.52, 10.14], [-2.67, 7.86, 10.28], [1.31, 0.78, 10.36], [-0.39, 3.01, 10.28], [5.6, 1.5, 8.11]]}, "notes_on_the_results": {"doubts": ["For Na in place of Ir, with one Ir vacancy, at the interface: the host can rebuild around it into a structure that is 0.92 eV lower in r²SCAN, at the relaxations' settings. That was set aside, so its forms here are only metastable, and a route through rebuilt ones might have a lower top."]}, "run_times": ["search for forms and paths on the learned potential PET-MAD, 16 runs (107 to 187 atoms): 2 to 3,518 s each on 8 vCPUs (AMD EPYC, Intel Xeon).", "search for forms and paths on the learned potential PET-MAD, 2 runs (186 to 188 atoms): 6,924 to 12,868 s each on 16 vCPUs (AMD EPYC).", "force constants on the learned potential PET-MAD, from which DFT's optimiser starts, 20 runs (186 to 187 atoms): 69 to 569 s each on 8 vCPUs (AMD EPYC, Intel Xeon).", "r²SCAN relaxations of forms, paths and saddles in the DFT code, 21 runs (186 to 187 atoms): 22 to 186 s each on one H100.", "r²SCAN single point, with a search for lower electronic states, in the DFT code, 19 runs (107 to 187 atoms): 42 to 100 s each on one H100.", "PBEsol stresses of the perfect crystal, for its lattice, in the DFT code (1 atoms): 5 s on 16 vCPUs (AMD EPYC).", "PBEsol single point, with a search for lower electronic states, in the DFT code, 10 runs (107 to 187 atoms): 23 to 50 s each on one H100.", "RPBE stresses of the perfect crystal, for its lattice, in the DFT code (1 atoms): 5 s on 16 vCPUs (AMD EPYC).", "RPBE single point, with a search for lower electronic states, in the DFT code, 10 runs (107 to 187 atoms): 23 to 60 s each on one H100.", "r²SCAN single point, with a search for lower electronic states, in the DFT code, 2 runs (108 to 187 atoms): 49 to 126 s each on one H200.", "PBEsol single point, with a search for lower electronic states, in the DFT code, 2 runs (108 to 187 atoms): 20 to 70 s each on one H200.", "RPBE single point, with a search for lower electronic states, in the DFT code, 2 runs (108 to 187 atoms): 27 to 78 s each on one H200.", "r²SCAN relaxations of forms, paths and saddles in the DFT code, 5 runs (107 to 108 atoms): 412 to 1,218 s each on 8 vCPUs (AMD EPYC 9755)."]}